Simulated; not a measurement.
{"formula": "NdN", "space_group": "Fm-3m", "property": "Seebeck coefficient against doping and temperature", "of": {"carriers": "holes"}, "method": {"name": "Boltzmann equation at a constant relaxation time, on r²SCAN's bands with spin–orbit coupling", "program": "VASP 6.6.1 and BoltzTraP2 26.3.1", "known_error": "In our tests on six undoped semimetals at 300 K, it had the wrong sign in four, and missed the measured coefficients by 9 to 177 μV/K. In later tests with our DFT code on ScAs and WSi₂, whose bands overlap by over 1 eV, it had the right signs, and missed their small coefficients by up to 7 μV/K. In our tests on 18 doped crystals with gaps under 1 eV in r²SCAN, it missed 76 measured coefficients by 24 μV/K in the median, and nine in ten by under 100."}, "notes": ["The bands are VASP's, with its own PAW files, since our DFT code can't give spin–orbit coupling with the PAW files that we made to hold 4f in the core. So their gap without the coupling can differ from the ground state's.", "BoltzTraP2 interpolated the bands from 184 k-points that symmetry leaves distinct, and misses further points near the edges by about 1 meV.", "The undoped values hang on the gap, and the coefficient above all on the assumption that electrons and holes have the same relaxation time.", "Each mass is that of one parabolic band with as many holes and the same conductivity or Seebeck coefficient. Those are of the holes alone, and count the undoped crystal's own among them.", "While one sign of carrier conducts, the coefficient depends on how the relaxation time changes with energy, and not on its length. The second set of values has scattering in proportion to the density of states, which in doped crystals missed measurements by more, nearly always falling short, and sometimes had the wrong sign.", "Doping only moves the Fermi level in the static crystal's bands, which is crude at 10²¹ per cm³. Phonon drag and polarons are left out, and whether the crystal can be so doped or so heated isn't calculated.", "The remaining notes are on the crystal's structure and ground state.", "Nd is calculated as trivalent, with its 4f electrons held in the core, so their moment and levels are left out. Its PAW file is pslibrary's, regenerated with an added f projector that was set by agreement with VASP."], "caution": "Some of these results are doubtful; see the notes after them.", "values": {"net_doping_per_cm3": [1e+18, 1e+19, 1e+20, 1e+21], "seebeck_coefficient_microvolt_per_K": {"300 K": [-37, 257, 162, 72], "600 K": [-52, 3, 228, 132], "900 K": [-32, -16, 138, 177]}, "seebeck_coefficient_with_scattering_by_density_of_states_microvolt_per_K": {"300 K": [-190, 9, 68, 28], "600 K": [-129, -133, -33, 52], "900 K": [-106, -108, -109, 45]}, "conductivity_over_relaxation_time_1e18_per_ohm_m_s": {"300 K": [0.54, 0.97, 7.3, 59], "600 K": [4.0, 3.7, 7.1, 56], "900 K": [10, 9.7, 10, 53]}, "undoped_seebeck_coefficient_microvolt_per_K": {"300 K": -109, "600 K": -57, "900 K": -34}, "undoped_seebeck_coefficient_with_scattering_by_density_of_states_microvolt_per_K": {"300 K": -193, "600 K": -128, "900 K": -106}, "undoped_conductivity_over_relaxation_time_1e18_per_ohm_m_s": {"300 K": 0.59, "600 K": 4.0, "900 K": 10}, "undoped_carriers_of_each_sign_per_cm3": {"300 K": 1.6e+18, "600 K": 1.6e+19, "900 K": 4.9e+19}, "fermi_level_below_the_valence_band_top_eV": {"300 K": [-0.06, -0.02, 0.05, 0.2], "600 K": [-0.1, -0.09, 0.0, 0.17], "900 K": [-0.14, -0.13, -0.06, 0.14]}, "conductivity_mass_in_electron_masses": {"300 K": [0.31, 0.32, 0.39, 0.48], "600 K": [0.42, 0.42, 0.44, 0.5], "900 K": [0.49, 0.49, 0.49, 0.54]}, "seebeck_mass_in_electron_masses": {"300 K": [1.2, 1.2, 1.5, 2.5], "600 K": [1.8, 1.9, 2.0, 2.6], "900 K": [2.3, 2.3, 2.4, 2.7]}, "highest_power_factor_over_relaxation_time_1e10_W_per_m_K2_s": {"300 K": 31, "600 K": 98, "900 K": 170}, "doping_at_that_power_factor_per_cm3": {"300 K": 1e+21, "600 K": 1e+21, "900 K": 1e+21}, "seebeck_coefficient_at_that_power_factor_microvolt_per_K": {"300 K": 72, "600 K": 132, "900 K": 177}, "with_a_coefficient_of_at_least_100_microvolt_per_K": {"highest_power_factor_over_relaxation_time_1e10_W_per_m_K2_s": {"300 K": 27}, "doping_at_that_power_factor_per_cm3": {"300 K": 4e+20}, "seebeck_coefficient_at_that_power_factor_microvolt_per_K": {"300 K": 101}}, "gap_of_these_bands_eV": 0.1}, "structure": {"cell": {"a": 5.156}, "sites": [["Nd", "4a", 0, 0, 0], ["N", "4b", 0.5, 0.5, 0.5]], "relaxed_in": "r²SCAN", "starting_structure": "a measured one from the Crystallography Open Database"}, "ground_state": {"method": "r²SCAN", "program": "our DFT code", "energy_above_hull_meV_per_atom": 0, "magnetic_order_without_4f_moments": "none"}, "notes_on_the_results": {"notes": ["The undoped crystal's own electrons and holes change the coefficient by 10 μV/K or more up to 10¹⁹ per cm³ at 300 K, up to 10²⁰ at 600 K and up to 10²⁰ at 900 K, and the second set's often at heavier doping and lower temperature too. Those values, of which some even have their sign reversed, hang on the gap, and on giving electrons and holes the same relaxation time. r²SCAN usually makes a gap too narrow. In our DFT code and without spin–orbit coupling, HSE06 gives these bands a gap of 0.58 eV.", "The bands have a gap of 0.10 eV, against a gap of 0.15 eV without spin–orbit coupling. A narrow gap or an overlap can change much with the method, and these results with it. The 4f electrons of Nd are held in the core. That leaves out their moments, which would scatter the carriers, and their levels, which may lie in the gap and trap them.", "Within 0.3 eV of their top, the valence bands have maxima at X (3 valleys), at Γ (one valley, shared by 2 bands, 0.01 eV lower), at X (3 valleys, 0.12 eV lower) and at Γ (one valley, 0.13 eV lower). Valleys with a barrier of under 15 meV between them count as one.", "The highest power factor is sought among the dopings of 10¹⁷ to 10²¹ per cm³ that give the coefficient the carriers' own sign, and leave the Fermi level within 0.5 eV of the gap. At 300, 600 and 900 K it is still rising at one of those limits. At 300 K its coefficient is under 100 μV/K in size, so the carriers' own conduction of heat would leave a poor thermoelectric.", "The remaining notes are on the crystal's structure and ground state.", "In r²SCAN, a gap as narrow as this crystal's is often half the real one, or less."]}, "run_times": {"this_property": ["VASP, r²SCAN single point, 2 runs (2 atoms): 12 s (5×5×5 k-mesh, light settings) and 16 s (8×8×8 k-mesh) on 4 vCPUs (AMD EPYC).", "VASP, r²SCAN single point with band energies (2 atoms, 8×8×8 k-mesh, bands at 148 k-points): 43 s on 4 vCPUs (AMD EPYC).", "VASP, r²SCAN+SOC single point with band energies, 4 runs (2 atoms, 8×8×8 k-mesh): from 76 s (bands at 30 k-points) to 2.2 min (bands at 71 k-points) on 4 vCPUs, summing to 6.9 min.", "BoltzTraP2, band interpolation and Boltzmann transport (2 atoms, 4 bands, 184 irreducible k-points): 20 s on 4 vCPUs (AMD EPYC).", "BoltzTraP2, band interpolation and search for valleys (2 atoms, 4 bands, 184 irreducible k-points): 26 s on 4 vCPUs (AMD EPYC).", "Together these used 35 vCPU-minutes."]}}